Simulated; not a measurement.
{"formula": "KBH4", "space_group": "P4_2/nmc", "property": "point defect", "of": {"defect": "interstitial K"}, "method": {"name": "r²SCAN supercell at one k-point, searched from several starting structures in PBEsol, corrected for its size, and set against HSE06's band edges", "program": "VASP 6.6.1, with our DFT code for the band edges and the permittivity, and pydefect 0.10.1 for the correction"}, "notes": ["Charges from +1 to −1 were calculated, in a supercell of 96 atoms whose images lie 11.4 Å apart. There, at one mean-value k-point, away from Γ, VASP relaxed six defect structures with PBEsol, and then, with r²SCAN, the best at each charge that the defect held. A relaxation stops, often at its first step in the second functional, once it is predicted to gain under 4 meV more in the first or 8 meV in the second, and that gain is counted. One that runs out of steps may have up to 50 meV left. The size correction (after Kumagai and Oba) uses a static permittivity of 4.2 to 4.6 by axis.", "Only its likeliest places were calculated, so a lower one may have been missed. Only the nearest neighbours are listed, so longer bonds may be left out. HSE06 often makes so wide a gap too narrow, by a few tenths of an eV or, in the widest, by over 2 eV, so levels may lie further from one edge or both than is given, and one just inside the true gap may be missed. The edges' error also passes into the formation energies of charged states, and of those with a shallow or localised carrier.", "The remaining notes are on the crystal's structure and ground state.", "The gap in r²SCAN is typically 20 to 30% too narrow, by our tests."], "caution": "Some of these results are doubtful; see the notes after them.", "values": {"host_band_gap_eV": 7.4, "stable_charges": [1, 0], "further_charges_may_be_stable": true, "transition_levels": [{"charges": "+1/0", "above_valence_band_eV": null, "below_conduction_band_eV": null}], "formation_energy_with_fermi_level_at_valence_band_top_eV": {"+1": -4.25, "0": null}, "formation_energy_with_fermi_level_in_mid_gap_eV": -0.55, "growth_for_these_energies": {"chemical_potentials_from_elements_at_0_K_eV": {"K": 0.0}, "in_equilibrium_with": ["elemental K", "solid KB₃H from our own calculations"]}}, "structure": {"origin_choice": 2, "cell": {"a": 4.676, "c": 6.555}, "sites": [["K", "2a", 0.75, 0.25, 0.75], ["B", "2b", 0.75, 0.25, 0.25], ["H", "8g", 0.25, 0.5362, 0.6423]], "relaxed_in": "r²SCAN", "starting_structure": "a measured one, of the deuterated compound, from the Crystallography Open Database"}, "ground_state": {"method": "r²SCAN", "program": "our DFT code", "energy_above_hull_meV_per_atom": 0, "magnetic_order": "none"}, "notes_on_the_results": {"notes": ["Aligned by the mean electrostatic potential, HSE06's valence-band top lies 0.56 eV below r²SCAN's, and its conduction-band bottom 0.30 eV above r²SCAN's, whose gap is 6.54 eV with the supercell's settings. Unless it is said below, a deep level stays put while those edges move, so its depth changes by that edge's shift.", "The level (+1/0) isn't settled: at a charge of 0, no state was found that holds its electron, but with a calculated band mass of 0.61 free-electron masses that would be bound too tightly for a hydrogen-like model. It isn't known whether the defect can turn negative.", "At a charge of +1, it has 12 H at 2.68 Å, 4 B at 2.85 Å and 4 K at 3.23 Å, and 8 H atoms have moved 1.4 Å off their sites.", "By these energies the crystal can't form from H₂ at 1000 K and 1 bar (−0.71 eV for H), so the growth that needs the least of that gas is taken, whether or not it is the best.", "These further numbers aren't settled. With a calculated band mass of 0.61 free-electron masses, a hydrogen-like model would bind the electron at a charge of 0 by roughly 0.42 eV, though it doesn't hold for so tight an orbit.", "These numbers aren't settled, and are only for information. With the Fermi level at the valence-band top, the formation energy came out at 2.90 eV or less at a charge of 0. A bound isn't a run's energy, but that of the next charge with a weakly bound carrier added.", "With the Fermi level less than 4.25 eV above the valence-band top its energy is below zero, so it would form until it had pushed the Fermi level back."], "on_the_method": {"known_error": "This sort of defect wasn't checked systematically, but donors' levels deeper than 0.1 eV were 0.4 eV from measured ones on average, and anion vacancies' 0.6 eV; formation energies were 0.5 eV off for Schottky and Frenkel pairs, nearly all in halides, and a like calculation of neutral oxygen vacancies was 0.8 eV off."}}, "run_times": {"this_property": ["Our DFT code, r²SCAN single point (12 atoms, 64 k-points): 6 s on 4 vCPUs (AMD EPYC).", "Our DFT code, HSE06 single point with band energies (12 atoms, 32 k-points, bands at 2 k-points): 12 s on 16 vCPUs (AMD EPYC).", "Our DFT code, r²SCAN single point with band energies (12 atoms, 180 k-points, bands at 4 k-points): 8 s on 4 vCPUs (AMD EPYC).", "Our DFT code, r²SCAN DFPT Γ-point phonons, permittivity and Born charges with their ground state (12 atoms, 64 k-points, further k-points of its own for the field's response): 12 s on 16 vCPUs (AMD EPYC).", "pydefect, finite-size charge corrections, 7 runs: 2 s each on 4 vCPUs, summing to 14 s.", "Its runs, timed or not, include those on the perfect crystal, and any on an element, but not those behind its hull of competing phases."]}}